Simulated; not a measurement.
{"formula": "La2Ir2Ge2C", "space_group": "C2/m", "property": "Bader charges", "method": {"name": "r²SCAN, with Bader's analysis of the density", "program": "our DFT code", "known_error": "In our tests on over 100 crystals, our DFT code's and VASP's mean charges of an element differed by 0.01 e in the median, and by about 0.3 e at most, in perchlorates, where our DFT code's match a calculation with all the electrons."}, "notes": ["A Bader charge is not an oxidation state: in a salt it's usually smaller, and in an alloy it also counts how the atoms share the space.", "Our own script averages the atoms' charges, and gives any maximum of the density on a bond between two like atoms of a non-metal or metalloid to those atoms.", "Electrons between the atoms, as in an electride, count as an atom's unless the density has a maximum there.", "The values leave out spin–orbit coupling."], "values": {"mean_charges_e": {"La": 1.55, "Ir": -0.72, "Ge": -0.35, "C": -0.96}, "mean_basin_volumes_Å3": {"La": 21.7, "Ir": 21.5, "Ge": 20.2, "C": 11.6}}, "structure": {"cell": {"a": 11.458, "b": 4.184, "c": 7.274, "beta": 127.48}, "sites": [["La", "4i", 0.4372, 0, 0.6954], ["Ir", "4i", 0.1868, 0, 0.0695], ["Ge", "4i", 0.1736, 0, 0.7135], ["C", "2a", 0, 0, 0]], "relaxed_in": "r²SCAN", "starting_structure": "a calculated one from the Alexandria database"}, "ground_state": {"method": "r²SCAN", "program": "our DFT code", "energy_above_hull_meV_per_atom": 5, "magnetic_order": "none"}, "run_times": {"this_property": ["Our DFT code, r²SCAN single point with Bader charges (7 atoms, 672 k-points): 16 s on 16 vCPUs (AMD EPYC)."]}}